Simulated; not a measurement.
{"formula": "La4YS5", "space_group": "I4/m", "property": "electric field gradients and quadrupole couplings", "method": {"name": "r²SCAN", "program": "dft", "known_error": "In our tests on 74 crystals, 83 quadrupole couplings of various elements lay typically 10% from the measured ones, and within 25% four times in five, though small ones can be far off."}, "notes": ["The gradients are for atoms at rest. Vzz is the tensor's principal value of largest size. A coupling is the size of eQVzz/h, for the isotope's tabulated quadrupole moment Q (Stone, IAEA, INDC(NDS)-0833, 2021). A site's number counts its element's sites in the structure's order."], "caution": "Some of these results are doubtful; see the notes after them.", "structure": {"cell": {"a": 9.191, "c": 5.834}, "sites": [["La", "8h", 0.1974, 0.4036, 0], ["Y", "2a", 0, 0, 0], ["S", "2b", 0, 0, 0.5], ["S", "8h", 0.0985, 0.7124, 0]], "relaxed_in": "r²SCAN", "starting_structure": "a calculated one from the Alexandria database"}, "values": {"sites": {"La": {"Vzz_1e21_V_per_m2": 2.21, "asymmetry": 0.11, "Vzz_axis": "at right angles to c (towards a neighbouring S)", "isotope": "139La", "quadrupole_coupling_size_MHz": 11.0, "highest_NQR_line_MHz": 2.36}, "Y": {"Vzz_1e21_V_per_m2": 4.46, "asymmetry": 0.0}, "S1": {"Vzz_1e21_V_per_m2": 3.08, "asymmetry": 0.0, "isotope": "33S", "quadrupole_coupling_size_MHz": 5.18, "highest_NQR_line_MHz": 2.59}, "S2": {"Vzz_1e21_V_per_m2": 1.15, "asymmetry": 0.01, "isotope": "33S", "quadrupole_coupling_size_MHz": 1.94, "highest_NQR_line_MHz": 0.969}}}, "ground_state": {"method": "r²SCAN", "program": "dft", "energy_above_hull_meV_per_atom": 17, "magnetic_order": "none"}, "notes_on_the_results": {"notes": ["Among the atoms of La, Vzz lies along 2 different directions.", "At Y, S1 and S2, a coarser mesh of k-points may change the gradient by up to a quarter, or by 0.04 × 10²¹ V/m² where it is small."]}, "run_times": {"this_property": ["r²SCAN single point with electric field gradients, 2 runs (10 atoms): 11 s (768 k-points) and 21 s (2,048 k-points) on 16 vCPUs (AMD EPYC)."]}}